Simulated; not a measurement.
{"formula": "Ag2MgInF7", "space_group": "Imma", "property": "elastic stiffness", "method": {"name": "r²SCAN, from the stresses under strains of about 1% with the atoms relaxed, at 0 K", "program": "dft", "known_error": "In our tests of r²SCAN on semiconductors and insulators without moments, the bulk modulus was typically 6% from the measured one (167 crystals), and the shear modulus 4%, mostly too high (57)."}, "notes": ["The constants are the independent ones, in Voigt's notation, with x along a and y in the plane of a and b.", "The first three moduli are a polycrystal's, as Hill's means of Reuss's and Voigt's bounds, and they give the sound speeds and the Debye temperature. The hydrostatic bulk modulus is a single crystal's, in the limit of zero pressure. The minimum conductivity is Cahill's estimate of what vibrations alone would carry in the same solid fully disordered, at high temperature, and isn't the crystal's.", "An elastically stable crystal can still have unstable vibrations.", "The remaining notes are on the crystal's structure and ground state.", "r²SCAN puts Cu's and Ag's filled d levels too high, so such a compound's gap is typically 1 to 2 eV too narrow, and can close."], "values": {"bulk_modulus_GPa": 74.1, "shear_modulus_GPa": 24.7, "young_modulus_GPa": 66.6, "poisson_ratio": 0.35, "elastically_stable": true, "elastic_constants_GPa": {"C11": 141, "C12": 67.8, "C13": 53.5, "C22": 104, "C23": 55.7, "C33": 86.7, "C44": 24.0, "C55": 24.7, "C66": 25.2}, "density_g_per_cm3": 5.26, "hydrostatic_bulk_modulus_GPa": 72.0, "bulk_modulus_bounds_GPa": [72.0, 76.2], "shear_modulus_bounds_GPa": [24.2, 25.1], "universal_anisotropy_index": 0.23, "bulk_over_shear_modulus": 3.01, "young_moduli_along_x_y_z_GPa": [91.7, 57.4, 53.7], "linear_compressibilities_along_x_y_z_per_TPa": [2.25, 4.17, 7.47], "longitudinal_sound_speed_km_per_s": 4.51, "transverse_sound_speed_km_per_s": 2.17, "mean_sound_speed_km_per_s": 2.44, "debye_temperature_K": 301, "minimum_lattice_thermal_conductivity_W_per_m_K": 0.85}, "structure": {"cell": {"a": 7.466, "b": 10.582, "c": 7.803}, "sites": [["Ag", "4a", 0, 0, 0], ["Ag", "4c", 0.25, 0.25, 0.25], ["Mg", "4d", 0.25, 0.25, 0.75], ["In", "4b", 0, 0, 0.5], ["F", "4e", 0, 0.25, 0.8153], ["F", "8h", 0, 0.1012, 0.269], ["F", "16j", 0.2073, 0.1191, 0.5709]], "relaxed_in": "r²SCAN", "starting_structure": "a calculated one from the Materials Cloud three-dimensional crystals database, as copied in the data set Massive Atomic Diversity"}, "ground_state": {"method": "r²SCAN", "program": "dft", "energy_above_hull_meV_per_atom": 9, "magnetic_order": "none"}, "run_times": {"this_property": ["r²SCAN relaxation in a fixed cell for the elastic constants, 7 runs (22 atoms, 4×4×4 k-mesh): from 9 s (2 steps) to 25 s (5 steps) on 16 vCPUs (AMD EPYC), summing to 2.0 min."]}}